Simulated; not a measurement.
{"subject": "Segregation of Ni in place of Al to the Σ5 (310)[001] symmetric tilt boundary of RuAl (CsCl type)", "series": ["Guests in place of Al at the Σ5 (310)[001] symmetric tilt boundary of RuAl (CsCl type), in which the guest changes", "Ni in place of Al at the grain boundaries of RuAl (CsCl type), in which the boundary changes"], "method": "Plane-wave PAW r²SCAN, at a cutoff of 480 eV, with no spin–orbit coupling, zero-point energy or entropy. The periodic cell has 156 sites and one guest for every 0.84 nm² of the boundary, 8.9 Å from its images. Its size is fixed, and its second boundary, whose atoms are held, is 12.5 Å away. The learned potential PET-MAD proposed forms at the boundary from 46 starts. r²SCAN relaxed 6 of those forms, mostly the likeliest to be lowest. The perfect crystal, in a cell of 128 sites, was searched likewise. Throughout, the perfect crystal included, the guest replaces one Al atom. It may prefer another sort of site, which isn't compared here. A guest beside a vacancy wasn't tried, and a large one may lie lower there. Relaxations ran to 0.015 eV/Å, looser than the program's default, on 4 k-points with a Gaussian smearing of 0.25 eV. Each energy is a single point on 26 k-points, at a smearing of 0.15 eV, with a search for lower electronic states, extrapolated to no smearing. In those the program solves a few k-points and interpolates to the rest, which isn't its default, and the search's trials take a coarser mesh. The other cells' meshes are about as dense. The other methods are such single points on r²SCAN's lowest structures, scaled to their own volume of RuAl: PBEsol (360 eV, lengths × 0.9975) and RPBE (360 eV, lengths × 1.0131). Neighbours are an element's atoms up to 1.25 times as far as its nearest. A segregation energy is a form's energy less that of the guest's lowest form in the perfect crystal, so a negative one means that the boundary binds it. Whether the guest would dissolve or precipitate isn't tested.", "known_errors": "In our tests on 6 cases in conducting compounds, twice the area moved the lowest segregation energy by 0.03 eV on average (3% of the mean size, and at most 0.05 eV), and the change in the work of separation by 0.02 eV on average (2% of the mean size, and at most 0.03 eV). Harder searches on other potentials found a form over 0.05 eV lower, in the bulk or at the boundary, in 1 of 20 random cases, and on the faces in 1 of 20. The wider cells were of NiAl, RuAl and TiN, the searches were in those, ZrN and TaN, and neither had a silicide or an antisite.", "lab_check": "Too few measurements could be compared to pass or fail our segregation energies in conducting compounds. Against the only one, a loosely measured free energy in NiAl, r²SCAN bound the guest too strongly, by 438% of the measured size.", "clean_boundary": {"method": "r²SCAN", "crystal": "CsCl type", "sigma": 5, "disorientation_deg": 36.87, "energy_J_m2": 1.424, "excess_volume_A": 0.25, "work_of_separation_J_m2": 3.66, "roomiest_hole_radius_A": 2.05, "roomiest_hole_radius_in_the_bulk_A": 1.67, "repeat_in_coincidence_cells": 1, "found_by": "A search of 759 trials on interatomic potentials, ranked by the learned PET-MAD, varied the grains' slide, the boundary's number of atoms and its repeat, at the crystal's composition. r²SCAN relaxed the lowest candidates, and this is the lowest of those that ended soundly, or the simplest that ties with it."}, "in_the_perfect_crystal": [{"form": "in place of Al", "r²SCAN": {"site_without_the_guest": {"neighbours": "8 Ru at a mean 2.58 Å and 6 Al at a mean 2.98 Å", "Voronoi_volume_A3": 13.3}, "guest_to_neighbours_A": {"Ru": [2.54, 2.54, 2.54, 2.54, 2.54, 2.54, 2.55, 2.55], "Al": [2.99, 2.99, 2.99, 2.99, 2.99, 2.99]}, "guest_Voronoi_volume_A3": 12.8, "largest_move_of_the_host_A": 0.04, "guest_Bader_charge_e": 0.06, "guest_Hirshfeld_moment_muB": 0.0}, "PBEsol": {"guest_Hirshfeld_moment_muB": 0.0}, "RPBE": {"guest_Hirshfeld_moment_muB": 0.0}}], "at_the_boundary": [{"form": "in place of Al, 0.6 Å from the plane (the roomiest site)", "such_places_per_nm2": 3.55, "r²SCAN": {"site_without_the_guest": {"neighbours": "4 Ru at a mean 2.52 Å and 6 Al at a mean 2.82 Å", "Voronoi_volume_A3": 15.2}, "guest_to_neighbours_A": {"Al": [2.35, 2.53, 2.73, 2.94], "Ru": [2.58, 2.58, 2.69, 2.69, 3.14, 3.14]}, "guest_Voronoi_volume_A3": 14.9, "largest_move_of_the_host_A": 0.1, "guest_Bader_charge_e": -0.39, "guest_Hirshfeld_moment_muB": 0.46, "segregation_energy_eV": -0.54}, "PBEsol": {"guest_Hirshfeld_moment_muB": 0.0}, "RPBE": {"guest_Hirshfeld_moment_muB": 0.0}}, {"form": "in place of Al, 0.9 Å from the plane", "such_places_per_nm2": 3.55, "r²SCAN": {"site_without_the_guest": {"neighbours": "7 Ru at a mean 2.54 Å and 5 Al at a mean 2.97 Å", "Voronoi_volume_A3": 13.5}, "guest_to_neighbours_A": {"Al": [2.5, 2.88, 2.88, 2.95], "Ru": [2.53, 2.53, 2.54, 2.54, 2.54, 2.54, 2.69]}, "guest_Voronoi_volume_A3": 13.4, "largest_move_of_the_host_A": 0.11, "guest_Bader_charge_e": -0.26, "guest_Hirshfeld_moment_muB": 0.0, "segregation_energy_eV": -0.27}}, {"form": "in place of Al, 2.0 Å from the plane", "such_places_per_nm2": 3.55, "r²SCAN": {"site_without_the_guest": {"neighbours": "6 Ru at a mean 2.54 Å and 6 Al at a mean 2.91 Å", "Voronoi_volume_A3": 13.8}, "guest_to_neighbours_A": {"Al": [2.36, 2.77, 2.87, 2.94, 2.94], "Ru": [2.49, 2.49, 2.54, 2.54, 2.64, 2.64]}, "guest_Voronoi_volume_A3": 13.4, "largest_move_of_the_host_A": 0.18, "guest_Bader_charge_e": -0.49, "guest_Hirshfeld_moment_muB": 0.34, "segregation_energy_eV": -0.26}}, {"form": "in place of Al, 3.2 Å from the plane", "such_places_per_nm2": 3.55, "r²SCAN": {"site_without_the_guest": {"neighbours": "8 Ru at a mean 2.61 Å and 6 Al at a mean 2.95 Å", "Voronoi_volume_A3": 13.4}, "guest_to_neighbours_A": {"Ru": [2.53, 2.53, 2.55, 2.55, 2.56, 2.56, 2.71, 2.71], "Al": [2.7, 2.8, 2.99, 2.99, 3.04, 3.13]}, "guest_Voronoi_volume_A3": 13.1, "largest_move_of_the_host_A": 0.06, "guest_Bader_charge_e": 0.02, "guest_Hirshfeld_moment_muB": 0.0, "segregation_energy_eV": -0.01}}, {"form": "in place of Al, 1.5 Å from the plane (the tightest site)", "such_places_per_nm2": 3.55, "r²SCAN": {"site_without_the_guest": {"neighbours": "7 Ru at a mean 2.50 Å and 5 Al at a mean 2.96 Å", "Voronoi_volume_A3": 13.0}, "guest_to_neighbours_A": {"Ru": [2.38, 2.46, 2.46, 2.49, 2.49, 2.56, 2.56], "Al": [2.69, 2.8, 2.94, 2.95, 3.24]}, "guest_Voronoi_volume_A3": 12.7, "largest_move_of_the_host_A": 0.1, "guest_Bader_charge_e": -0.09, "guest_Hirshfeld_moment_muB": 0.22, "segregation_energy_eV": 0.12}}, {"form": "in place of Al, 2.6 Å from the plane", "such_places_per_nm2": 3.55, "r²SCAN": {"site_without_the_guest": {"neighbours": "8 Ru at a mean 2.59 Å and 5 Al at a mean 2.97 Å", "Voronoi_volume_A3": 13.4}, "guest_to_neighbours_A": {"Ru": [2.52, 2.52, 2.52, 2.52, 2.52, 2.53, 2.69, 2.69], "Al": [2.69, 3.0, 3.0, 3.02, 3.12]}, "guest_Voronoi_volume_A3": 13.0, "largest_move_of_the_host_A": 0.06, "guest_Bader_charge_e": 0.05, "guest_Hirshfeld_moment_muB": 0.44, "segregation_energy_eV": 0.2}}], "lowest_form": {"segregation_energy_eV": {"r²SCAN": -0.54, "PBEsol": -0.58, "RPBE": -0.62}, "agreement": "The methods agree on the sign. In r²SCAN, PBEsol and RPBE the boundary binds the guest. They span 0.08 eV, or 13% of the largest."}, "structure": {"about": "The lowest form at the boundary, relaxed in r²SCAN, in Å, from the guest outwards. The boundary is normal to z.", "cell": [[8.949, 0.0, 0.0], [0.0, 9.433, 0.0], [0.0, 0.0, 25.033]], "atoms": "Ni 0.00 0.00 0.00; Al 0.00 0.80 2.22; Al 0.00 -2.25 1.15; Ru -1.45 0.75 -1.99; Ru 1.46 0.75 -1.99; Ru -1.47 -2.07 -0.88; Ru 1.48 -2.07 -0.88; Al 0.00 2.49 -1.11; Al -2.93 -0.05 -0.22; Al 2.93 -0.05 -0.22; Al 0.00 -1.11 -2.88; Ru -1.49 2.58 0.97; Ru 1.50 2.58 0.97; Ru -1.49 -1.17 2.87; Ru 1.49 -1.17 2.86; Al -2.98 0.81 2.28; Al 2.98 0.81 2.28; Al -2.96 -2.33 1.17; Al 2.97 -2.33 1.17; Al -2.96 2.53 -1.16; Al 2.97 2.53 -1.16; Al -2.98 -1.08 -2.89; Al 2.99 -1.08 -2.89; Al 0.00 1.86 -3.88; Al 0.00 -3.76 -2.19; Al 0.00 3.47 2.97; Ru -1.48 1.67 4.00; Ru 1.48 1.67 4.00; Ru 0.00 4.66 0.02; Ru -1.48 -4.13 2.02; Ru 1.48 -4.13 2.02; Al 0.00 -0.25 4.85; Ru -1.48 3.71 -2.81; Ru 1.49 3.71 -2.81; Ru -4.47 0.78 -1.98; Al 0.00 -3.02 3.94; Ru -1.49 -0.06 -4.76; Ru 1.49 -0.07 -4.76; Ru -4.47 -2.06 -0.84; Ru -1.49 -2.88 -3.95; Ru 1.50 -2.88 -3.95; Al -2.98 1.85 -3.86; Al 2.98 1.85 -3.86; Ru -4.47 2.54 0.95; Al -2.98 -3.74 -2.18; Al 2.99 -3.74 -2.18; Ru -4.47 -1.17 2.84; Al -2.98 3.47 2.96; Al 2.98 3.47 2.96; Ru -2.96 4.66 0.02; Ru 2.97 4.66 0.02; Al -2.98 -0.26 4.85; Al 2.99 -0.26 4.85; Al -2.98 -3.02 3.94; Al 2.99 -3.02 3.94; Al 0.00 -1.89 -5.82; Ru -4.47 1.68 4.01; Ru -1.49 -2.10 5.81; Ru 1.50 -2.10 5.81; Ru -4.47 -4.14 2.01; Al 0.00 2.66 5.87; Ru -4.47 3.72 -2.81; Ru -4.47 -0.06 -4.77; Ru -1.49 2.78 -5.75; Ru 1.49 2.78 -5.75; Ru -4.47 -2.87 -3.95; Al 0.00 4.63 -4.79; Al 0.00 0.87 -6.63; Ru -1.49 4.50 4.81; Ru 1.49 4.50 4.81; Al -2.98 -1.89 -5.81; Al 2.98 -1.89 -5.81; Ru -1.49 0.73 6.75; Ru 1.49 0.73 6.75; Al -2.98 2.65 5.87; Al 2.98 2.65 5.87; Al -2.98 4.62 -4.78; Al 2.99 4.62 -4.78; Al -2.98 0.87 -6.63; Al 2.98 0.87 -6.63; Ru -4.47 -2.10 5.81; Ru -4.47 2.78 -5.74; Al 0.00 -1.12 7.71; Al 0.00 -4.02 6.70; Ru -1.49 -3.82 -6.69; Ru 1.49 -3.82 -6.69; Ru -1.49 -0.96 -7.69; Ru 1.49 -0.96 -7.69; Ru -4.47 4.50 4.81; Ru -4.47 0.73 6.75; Al -2.98 -1.12 7.71; Al 2.98 -1.12 7.71; Al -2.98 -4.02 6.70; Al 2.98 -4.02 6.70; Al 0.00 3.78 -7.64; Ru -1.49 3.58 7.73; Ru 1.49 3.58 7.73; Al 0.00 1.65 8.63; Ru 1.49 1.85 -8.50; Ru -1.49 1.85 -8.50; Ru -4.47 -3.81 -6.69; Ru 4.47 -0.97 -7.70; Al 0.00 -2.87 -8.56; Al -2.98 3.78 -7.64; Al 2.99 3.78 -7.64; Ru -1.49 -3.06 8.57; Ru 1.49 -3.06 8.57; Al -2.98 1.65 8.63; Al 2.98 1.65 8.63; Al -2.98 -2.87 -8.56; Al 2.98 -2.87 -8.56; Al 0.00 0.07 -9.55; Ru -4.47 3.58 7.73; Ru 4.47 1.85 -8.50; Ru -1.49 -0.22 9.68; Ru 1.49 -0.22 9.68; Al -2.98 0.07 -9.55; Al 2.98 0.07 -9.55; Ru -4.47 -3.06 8.57; Al 0.00 -2.18 10.34; Al 0.00 2.74 -10.23; Ru -4.47 -0.22 9.67; Al 0.00 4.59 9.63; Ru -1.49 -1.75 -10.49; Ru 1.49 -1.75 -10.49; Ru -1.49 4.71 -9.64; Ru 1.49 4.71 -9.64; Ru -1.49 2.71 10.51; Ru 1.49 2.71 10.51; Al -2.98 -2.18 10.34; Al 2.98 -2.18 10.34; Al 2.98 2.74 -10.23; Al -2.98 2.74 -10.23; Al -2.98 4.59 9.63; Al 2.98 4.59 9.63; Al 0.00 0.95 11.34; Ru -4.47 -1.75 -10.49; Ru 4.47 4.71 -9.64; Ru -1.49 1.01 -11.57; Ru 1.49 1.01 -11.57; Ru -4.47 2.71 10.51; Al 2.98 0.95 11.34; Al -2.98 0.95 11.34; Al 0.00 -3.58 -11.33; Al 2.98 -3.58 -11.33; Al -2.98 -3.58 -11.33; Ru -1.49 -3.86 11.68; Ru 1.49 -3.86 11.68; Ru -4.47 1.01 -11.57; Ru 0.00 -1.14 -12.49; Al 0.00 3.54 12.29; Ru 2.98 -1.14 -12.49; Ru -2.98 -1.14 -12.49; Ru -4.47 -3.86 11.68; Al 2.98 3.54 12.29; Al -2.98 3.54 12.29"}, "run_times": ["relaxations with the learned potential PET-MAD, which propose the guest's sites, 2 runs (128 to 156 atoms): 46 to 248 s each on 16 vCPUs (AMD EPYC).", "r²SCAN relaxation, 8 runs (128 to 156 atoms): 106 to 1,182 s each on 8 vCPUs (AMD EPYC).", "r²SCAN single point, with a search for lower electronic states, in the DFT code, 8 runs (128 to 156 atoms): 36 to 48 s each on one H200.", "PBEsol stresses of the perfect crystal, for its lattice, in the DFT code (2 atoms): 5 s on 16 vCPUs (AMD EPYC).", "PBEsol single point, with a search for lower electronic states, in the DFT code, 3 runs (128 to 156 atoms): 21 to 26 s each on one H200.", "PBEsol single point, with a search for lower electronic states, in the DFT code (128 atoms): 79 s on 16 vCPUs (Intel Xeon).", "RPBE stresses of the perfect crystal, for its lattice, in the DFT code (2 atoms): 5 s on 16 vCPUs (AMD EPYC).", "RPBE single point, with a search for lower electronic states, in the DFT code, 2 runs (128 to 156 atoms): 20 to 27 s each on one H100.", "RPBE single point, with a search for lower electronic states, in the DFT code (128 atoms): 94 s on 16 vCPUs (AMD EPYC).", "r²SCAN relaxation, in which at least one calculation stopped for want of memory, 2 runs: 809 to 1,063 s each on 8 vCPUs (AMD EPYC).", "r²SCAN relaxation, 2 runs (156 atoms): 18 to 24 s each on one H200.", "r²SCAN single point, with a search for lower electronic states, in the DFT code (156 atoms): 971 s on 16 vCPUs (AMD EPYC).", "RPBE single point, with a search for lower electronic states, in the DFT code (156 atoms): 33 s on one H200."]}